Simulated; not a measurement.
{"step": "CC(O)O* → CO2* + C*", "covered_by": "O*, 20 in the cell, or 14.8 a nm²", "face": "Ru(10-15)", "about": "Part of a network of reactions for the thermal atomic layer deposition of Ru on itself. The slab was cut from the crystal at rev-vdW-DF2's lattice (a = 2.711, c = 4.276 Å), and is 7.2 Å thick, with its lowest 50% of atoms held. It has narrow (0001) terraces, between steps of both close-packed sorts. In rev-vdW-DF2's tests of this slab with Cl, CO and an adatom, a finer k-mesh than the energies' moved an energy of adsorption by up to 0.01 eV (0.6%), a wider cell (where the site was the same) by 0.01 eV (0.6%), and more held layers by 0.13 eV (7.0%), where the percentages are of those energies' mean size.", "method": "Plane-wave PAW DFT in our DFT code. rev-vdW-DF2 made the structures and vibrations, from starts that learned potentials proposed, and r²SCAN+rVV10, optB88-vdW and RPBE are single points on those structures. optB88-vdW is close kin to rev-vdW-DF2, so their agreement shows little. RPBE has no dispersion, so it binds large fragments too weakly, to the slab and to each other. A star marks what is adsorbed. Energies are electronic, with no zero-point energy unless they say so. PET-MAD ran with D3 dispersion. The slab is Ru80, with its lowest 40 atoms held, in a cell of 1.35 nm² by 22.5 Å, with a dipole correction. Its k-mesh is 2×2 shifted for structures and 3×3 for energies, which are extrapolated from a Gaussian smearing of 0.2 eV. Each energy had a search for lower electronic states. rev-vdW-DF2's also tested for a magnet, and the other methods have spin only where it found one. In a bond or a structure the slab's atoms are marked (s) and the layer's (l), and z is from the slab's highest atom under the layer alone. Atoms count as bonded within 1.22 times the sum of their covalent radii plus 0.1 Å, and hollows of different stacking aren't told apart. Wavenumbers are with the slab held still, so by the reduced mass the stretch of a bond to one of its atoms is too low, by up to about half where that atom is much the lighter. The layer is held still too, so the stretch of a heavy atom's bond to one of its light atoms can be several times too low. The layer's copies are spectators, and whatever the equation names is added to them. Every structure has that same count, which stay whole on the slab but are arranged anew, and its energy is taken against the layer alone, as its own search arranged it, which needn't be the lowest way. What is added can squeeze the spectators into the rest of a small cell, which can cost more than on a wide face at this coverage. Only a metal atom that is added, bare or in a complex, may bond to spectators, and not if one of its ligands is their like. Any other bond to one counts as another species, and so as another step. Whether such a layer would form, or last at a process's temperature, isn't tested here. Each reactant and product is at its lowest found, in a cell of its own with the whole layer.", "the_layer_alone_in_rev-vdW-DF2": {"copies_by_their_bonds": {"O to 3 Ru": 14, "O to 2 Ru": 6}}, "search": "The learned potential PET-MAD began 18 scans and 40 guesses with the bonds half made, tried tops in 64 further arrangements of the spectators, and refined the lowest. DFT tried 2 of its lowest paths, and a lower one may exist. Moves between sites, of the spectators too, are taken to be faster than the step.", "known_errors": ["Against 15 barriers of small molecules on Ru, Rh, Ir and NiAl, derived from measurements (three are those of functionals that match molecular beams, one of them RPBE), the mean absolute error was 0.41 eV (46% of the mean size) in rev-vdW-DF2, 0.50 (55%) in r²SCAN+rVV10, 0.35 (39%) in optB88-vdW and 0.16 (18%) in RPBE. On average rev-vdW-DF2 put the 7 from the gas 0.56 eV (77%) too low, the 5 splittings on the surface 0.29 eV (31%) too low and the 3 recombinations 0.28 eV (22%) too high. In rev-vdW-DF2, 29 differences between them of over 0.2 eV (0.87 on average) were 58% off, and 86% had the right sign. So rev-vdW-DF2 missed our pass mark (0.2 eV and 25%, with differences under 50% off and 85% right in sign). RPBE met it. Trends between faces are barely tested. No measured case had a halogen, a precursor or a large ligand, or was on Mo or a silicide.", "No measured case had B, Si, P, a bare cluster or a C–C scission, and the error in an energy of formation grows with each atom.", "That check is of clean faces. Among spectators only two values were checked, water's binding among O on Ru and CO's barrier to burning among O on Rh (with 0.44 of a layer, against the measured 0.5), and the mean absolute error was 0.18 eV (20% of the mean size) in rev-vdW-DF2, 0.33 (37%) in r²SCAN+rVV10, 0.18 (21%) in optB88-vdW and 0.27 (30%) in RPBE. These are too few for a pass.", "A lower arrangement may exist. A fragment that is no step's reactant has seldom had such a start.", "Of 161 random states and tops on covered faces, a search twice as long from another seed found one lower by over 0.1 eV for 29 (18%), by 1.12 eV at most, and only a higher one for 25. It found one for 1 of the 2 that had none.", "In 14 random cases with no spin in the narrower cells, VASP's r²SCAN+rVV10 gave the saddles' heights over their two ends within 0.008 eV of this program's on average (1.0% of their mean size), and 0.04 eV at worst."], "outcome": "The top is a saddle that was converged on DFT's forces, with a negative curvature along its mode. DFT relaxations from its two sides gave the structures before and after it. Those could stop at 0.05 eV/Å, so either may be a shelf and no true minimum.", "top_above_the_reactants_eV": {"covered": {"rev-vdW-DF2": 0.62, "r²SCAN+rVV10": 0.59, "optB88-vdW": 0.57, "RPBE": 0.5, "range": "0.12 eV, 21% of their mean size (0.05 eV without RPBE)"}, "clean": {"rev-vdW-DF2": 1.09, "r²SCAN+rVV10": 1.11, "optB88-vdW": 1.08, "RPBE": 0.98}}, "top_above_the_products_eV": {"covered": {"rev-vdW-DF2": 2.11, "r²SCAN+rVV10": 2.21, "optB88-vdW": 2.16, "RPBE": 2.15, "range": "0.10 eV, 5% of their mean size (0.10 eV without RPBE)"}, "clean": {"rev-vdW-DF2": 1.01, "r²SCAN+rVV10": 1.11, "optB88-vdW": 0.94, "RPBE": 0.76}}, "reaction_energy_eV": {"covered": {"rev-vdW-DF2": -1.5, "r²SCAN+rVV10": -1.62, "optB88-vdW": -1.59, "RPBE": -1.65, "range": "0.15 eV, 9% of their mean size (0.12 eV without RPBE)", "signs": "agree"}, "clean": {"rev-vdW-DF2": 0.08, "r²SCAN+rVV10": 0.0, "optB88-vdW": 0.14, "RPBE": 0.22}}, "rise_of_the_top_from_the_clean_face_eV": {"rev-vdW-DF2": 3.27, "r²SCAN+rVV10": 3.37, "optB88-vdW": 3.11, "RPBE": 3.26, "range": "0.26 eV, 8% of their mean size (0.26 eV without RPBE)", "signs": "agree"}, "rates": {"about": "By transition-state theory, at kT/h over the highest in free energy of the top and the two sides, with no tunnelling, diffusion or count of equivalent paths. Where two fragments meet, a constant is per site, and is to be multiplied by both coverages. The adsorbate's atoms vibrate harmonically on a rigid slab, with imaginary modes and those under 50 cm⁻¹ raised to that, which understates the entropy of what is loosely bound. They leave out the layer's own vibrations and the entropy of its arrangements.", "°C": [200, 300, 400], "forward": {"rev-vdW-DF2_zero_point_change_to_the_top_eV": -0.06, "rev-vdW-DF2_prefactor_over_the_top_at_300_°C_per_s": "3.6e+13", "log10_rate_constant_per_s": {"rev-vdW-DF2": [7.5, 8.7, 9.5], "r²SCAN+rVV10": [7.8, 8.9, 9.7], "optB88-vdW": [8.0, 9.1, 9.8], "RPBE": [8.8, 9.7, 10.3], "range": [1.3, 1.0, 0.8], "range_without_RPBE": [0.5, 0.4, 0.3]}}, "backward": {"rev-vdW-DF2_zero_point_change_to_the_top_eV": -0.03, "rev-vdW-DF2_prefactor_over_the_top_at_300_°C_per_s": "4.5e+11", "log10_rate_constant_per_s": {"rev-vdW-DF2": [-10.5, -6.6, -3.9], "r²SCAN+rVV10": [-11.5, -7.5, -4.6], "optB88-vdW": [-10.9, -7.0, -4.2], "RPBE": [-10.9, -6.9, -4.2], "range": [1.0, 0.9, 0.7], "range_without_RPBE": [1.0, 0.9, 0.7]}}}, "in_rev-vdW-DF2": {"apart": {"CC(O)O*": "C to 4 Ru; O to 1 Ru", "C*": "C to 5 Ru", "CO2*": "no bond to the slab"}, "along_the_path": {"before": {"eV_against_the_top_on_the_structures_mesh": -0.61, "parting_C1–C2_Å": 1.53, "bonded": "C to 4 Ru; O to 1 Ru"}, "top": {"eV_against_the_top_on_the_structures_mesh": 0.0, "parting_C1–C2_Å": 2.09, "bonded": "C to 4 Ru; O to 1 Ru"}, "after": {"eV_against_the_top_on_the_structures_mesh": -0.8, "parting_C1–C2_Å": 3.42, "bonded": "C to 5 Ru"}}, "at_the_top": {"bonds_to_the_slab_Å": {"C1–Ru(s)": [2.04, 2.05, 2.06, 2.17], "O3–Ru(s)": [2.2]}, "own_bonds_Å": {"C2–O3": 1.23, "C2–O4": 1.17}, "bader_charge_e": -0.82, "bader_charges_e": {"C1": -0.7, "C2": 1.97, "O3": -1.05, "O4": -1.03}, "work_function_eV": {"the_layer_alone": 6.89, "with_it": 6.82}, "wavenumbers_cm-1": "458i 84 120 156 200 302 396 520 583 627 1161 2037", "to_the_nearest_spectators_Å": ["O3–O(l) 2.75", "C1–O(l) 2.77", "O3–O(l) 2.81"], "structure_Å": "C1 0.00 0.00 -0.34; C2 -0.44 0.50 1.65; O3 0.22 1.54 1.65; O4 -1.14 -0.27 2.18; Ru(s) -0.76 1.31 -1.74; Ru(s) -0.49 -1.33 -1.80; Ru(s) 1.37 1.68 -0.23; Ru(s) 1.59 -1.26 -0.02; O(l) -1.28 2.66 -0.37; O(l) 2.59 0.30 0.58; O(l) 2.34 3.11 0.68"}}, "notes": ["CO2* is bound differently on the clean face (O to 1 Ru; C to 1 Ru; O to 2 Ru), so the two faces' values are of unlike states."], "notes_on_the_results": {"doubts": ["C*, with the layer, moves an atom of the slab by about 1.37 Å, so it doesn't simply lie on the face as that was cut."]}, "run_times": ["a search for a fragment's layers with the learned potential PET-MAD (112 atoms): 3,385 s on 16 vCPUs (AMD EPYC).", "anneals by molecular dynamics, and relaxations with a learned potential, and not DFT (100 atoms): 160 s on one shared H100.", "relaxations with a learned potential, and not DFT (100 atoms): 2 s on one shared H100.", "rev-vdW-DF2 relaxation of a slab in our DFT code, 5 runs (100 atoms): 97 to 135 s each on 16 vCPUs (AMD EPYC).", "rev-vdW-DF2 single point on a slab in our DFT code, with a search for lower electronic states, 3 runs (100 to 104 atoms): 35 to 2,167 s each on 16 vCPUs (AMD EPYC, Intel Xeon).", "a search for a fragment's poses with the learned potential PET-MAD (84 atoms): 693 s on 16 vCPUs (Intel Xeon).", "a search for a step's saddles with the learned potential PET-MAD, 2 runs (84 to 104 atoms): 726 to 2,074 s each on 16 vCPUs (AMD EPYC, Intel Xeon).", "a search for a fragment's poses among spectators with the learned potential PET-MAD (104 atoms): 536 s on 16 vCPUs (AMD EPYC).", "rev-vdW-DF2 search for a saddle and its ends in our DFT code, with the learned potential PET-MAD choosing the steps (104 atoms): 1,550 s on 16 vCPUs (AMD EPYC).", "r²SCAN+rVV10 single point on a slab in our DFT code, with a search for lower electronic states, 2 runs (100 to 104 atoms): 363 to 595 s each on 16 vCPUs (AMD EPYC, Intel Xeon).", "optB88-vdW single point on a slab in our DFT code, with a search for lower electronic states, 2 runs (100 to 104 atoms): 94 to 151 s each on 16 vCPUs (AMD EPYC).", "RPBE single point on a slab in our DFT code, with a search for lower electronic states, 2 runs (100 to 104 atoms): 96 to 133 s each on 16 vCPUs (AMD EPYC).", "rev-vdW-DF2 force constants of an adsorbate by finite differences in our DFT code (104 atoms): 1,122 s on 16 vCPUs (Intel Xeon)."]}